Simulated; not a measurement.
{"material": "amorphous Zr₄₇Ti₃₁Hf₁₁Mg₁₁ oxide", "nominal_atomic_percent": {"Hf": 3.81, "Mg": 3.81, "O": 65.4, "Ti": 10.73, "Zr": 16.26}, "how_its_cells_were_made": "The learned potential PET-MAD-S 1.6 cooled 6 melts of about 102 atoms (starting temperature 3500 to 3900 K) at 77 to 240 K/ps, with its pressure corrected to DFT's, to 45% of their starting temperature, and then to 300 K in a few ps. VASP, in r²SCAN+rVV10 without spin, then relaxed each glass's atoms and volume at 0 K. Springs kept the hot anions from pairing. So fast a quench leaves more disorder than a real glass has, and the composition may really crystallise or unmix.", "cell": "Number 2 of 6. One cell's values scatter about the glass's.", "atoms_in_the_cell": {"Hf": 4, "Mg": 4, "O": 68, "Ti": 11, "Zr": 17}, "structure": {"method": "A learned potential's quench, last relaxed in r²SCAN+rVV10 by our DFT code.", "cubic_cell_side_angstrom": 10.72, "positions_angstrom": {"Hf": [[6.81, 8.95, 5.22], [6.6, 4.44, 8.42], [7.23, 7.01, 2.72], [4.21, 6.62, 4.85]], "Mg": [[0.76, 5.55, 4.26], [4.41, 6.12, 1.41], [4.58, 7.05, 7.81], [6.87, 7.0, 10.15]], "O": [[6.11, 2.15, 4.53], [2.55, 2.59, 7.43], [0.16, 2.3, 6.13], [8.34, 2.71, 5.58], [3.13, 0.24, 0.75], [0.42, 9.92, 8.45], [3.02, 8.12, 4.05], [9.66, 3.99, 8.47], [5.78, 6.14, 8.85], [10.54, 9.59, 0.69], [0.92, 4.05, 2.82], [0.99, 7.15, 8.57], [9.52, 5.18, 4.76], [8.58, 2.59, 10.43], [0.43, 1.32, 3.4], [0.32, 1.9, 0.88], [6.19, 3.39, 10.13], [0.14, 10.31, 5.84], [3.19, 6.21, 6.78], [4.26, 8.26, 1.07], [0.1, 6.99, 0.25], [9.1, 7.8, 3.58], [0.39, 1.77, 8.91], [5.18, 7.93, 6.12], [6.38, 6.02, 1.03], [2.53, 5.43, 1.37], [8.56, 8.52, 6.25], [0.44, 7.44, 5.24], [8.08, 5.43, 9.85], [2.86, 2.11, 2.41], [8.49, 7.75, 1.24], [7.78, 0.09, 4.64], [4.43, 8.77, 8.51], [0.59, 9.33, 3.09], [2.31, 8.86, 10.24], [0.45, 6.59, 2.63], [4.85, 1.25, 6.49], [4.74, 3.93, 7.69], [3.19, 2.97, 4.68], [6.42, 8.89, 10.41], [9.83, 6.26, 7.12], [7.44, 4.91, 2.99], [7.27, 6.85, 4.84], [6.47, 10.15, 6.88], [6.5, 2.53, 1.7], [8.23, 0.07, 9.21], [3.46, 2.79, 10.19], [3.2, 0.28, 8.37], [7.73, 0.36, 1.01], [2.32, 8.6, 6.48], [8.72, 0.73, 6.85], [0.58, 4.63, 10.15], [7.61, 4.74, 6.7], [9.59, 4.23, 1.36], [8.8, 2.09, 3.14], [2.63, 0.22, 5.71], [5.37, 0.85, 10.13], [4.46, 4.07, 2.08], [9.13, 8.2, 9.2], [6.6, 9.03, 3.08], [2.75, 10.41, 3.38], [5.13, 4.85, 5.24], [2.73, 5.36, 4.27], [5.05, 0.52, 2.53], [4.97, 10.02, 4.79], [5.14, 6.98, 3.13], [6.73, 2.1, 8.07], [1.11, 4.92, 6.3]], "Ti": [[0.78, 5.4, 1.19], [1.35, 6.88, 6.81], [9.19, 6.95, 5.34], [6.86, 1.22, 6.33], [2.9, 3.92, 2.95], [7.22, 1.49, 9.89], [10.29, 8.06, 2.12], [0.69, 8.64, 9.86], [10.41, 2.94, 9.96], [10.34, 2.75, 2.34], [1.67, 9.36, 4.8]], "Zr": [[3.13, 4.14, 6.32], [4.21, 9.89, 6.82], [7.49, 4.19, 0.97], [8.27, 9.43, 0.07], [4.29, 2.1, 8.55], [4.44, 2.14, 1.02], [7.06, 0.9, 2.83], [6.98, 4.16, 4.8], [9.27, 9.76, 7.67], [4.28, 9.64, 10.27], [1.35, 0.88, 7.35], [9.92, 6.01, 9.18], [4.41, 9.11, 2.85], [1.41, 0.26, 1.86], [9.78, 4.04, 6.5], [4.03, 1.18, 4.36], [9.69, 1.12, 4.96]]}}, "density": {"method": "The volume that VASP's r²SCAN+rVV10 gave after the learned potential's quench.", "known_error": "It was 4% from the measured density (root mean square) in 45 oxide glasses and dense films.", "g_per_cm3": 5.36}, "thermal_conductivity": {"method": "Calculated by the harmonic theory of Allen and Feldman, in r²SCAN+rVV10 without spin, by our plane-wave PAW DFT code. That relaxed the cell's atoms again at its volume, to 0.003 eV/Å, and found its force constants by perturbation theory, at 500 eV and Γ. They were interpolated to 4×4×4 wavevectors, with the long-ranged forces of the Born charges. A mode's diffusivity sums its couplings to the others by the heat flux, and we gave that sum's delta function a Gaussian's standard deviation of 1.2 meV, which is four spacings of the lower half of the modes. The modes have Bose–Einstein statistics, and the structure is frozen at every temperature. Anharmonicity, the long free paths of sound waves, any electrons' heat and a film's interfaces are left out.", "known_error": "It usually reads low, and it failed its check on films. For about 55 bulk oxide glasses at room temperature, it gave a median 0.8 of the measured value, and 0.65 to 1.1 for eight in ten. About a quarter of those were measured as diffusivities, which we multiplied by our own heat capacities. For 19 oxide and nitride films the median was 0.8 too, but that range was 0.5 to 1.6, and it predicted the changes between one laboratory's films no better than assuming none. In–Zn and In–Ga–Zn oxides read 0.45 to 0.75, and no oxide of Hf or Zr could be checked. Other temperatures are nearly unchecked, and the cold values can be much lower still, as Si₃N₄'s was at 100 K.", "at_300_k_w_per_m_k": 1.05, "along_x_y_and_z_at_300_k_w_per_m_k": [1.02, 1.04, 1.1], "by_temperature_w_per_m_k": {"100 K": 0.473, "150 K": 0.696, "200 K": 0.857, "250 K": 0.971, "300 K": 1.05, "400 K": 1.15, "500 K": 1.2, "600 K": 1.24}}, "dielectric_response": {"method": "Perturbation theory in r²SCAN+rVV10 by our DFT code, on a shifted 2×2×2 mesh, with the ions' part from the harmonic modes at Γ. One soft mode can dominate that part in a cell.", "known_error": "These weren't themselves checked against measurements. In 356 oxide cells both constants were a median 2% above those of a method in VASP, whose static constant erred by about 25% against measured oxides. That one was 1.6 to 1.8 times too high for five of nine films with much La or Zr, and only 0.4 to 0.6 of the four highest measured constants, those of Nb₂O₅, SrTa₂O₆, LaLuO₃ and a bismuth borate.", "electronic_dielectric_constant": 4.82, "static_dielectric_constant": 24.9, "mean_born_charges_e": {"Hf": 5.03, "Mg": 2.22, "O": -2.52, "Ti": 4.91, "Zr": 5.2}}, "notes_on_the_results": {"remarks": ["1 of the 6 melts showed Bragg peaks at first, and ended amorphous only when cooled again, faster."]}, "run_times": ["r²SCAN+rVV10 relaxation, perturbation theory with a field and Allen–Feldman sums in our DFT code (104 atoms): 671 s on 16 vCPUs (AMD EPYC)."]}